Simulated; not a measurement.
{"material": "amorphous SiO₂/largely crystalline HfO₂ with an oxide layer of 50% Ba and 50% La", "family": "dipole layers between amorphous silica and largely crystalline hafnia", "design": {"dopant": "Ba", "codopant": "La", "share": 50}, "added_cations_1e14_per_cm2": {"Ba": 3.63, "La": 3.63}, "method": "Learned potentials made this structure. NEP89 quenched the two films, and PET-MAD relaxed them, and then, with every mass set to 25 u, melted the middle of the stack at 5000 K, held it at 3200 K for 4.5 ps, cooled it to 1400 K in 9 ps and then to 100 K, and relaxed it. r²SCAN at 500 eV (PAW, Γ point, dipole correction) then relaxed it for up to 12 steps, towards 0.12 eV/Å. Atoms tagged 0 stayed where the potentials put them, and those tagged 2 moved as one body. The undoped stacks' and crystalline oxides' values were calculated beforehand in the DFT code, with the same PAW files. A threshold shift is the vacuum step of a blank, which is the same stack with a layer of HfO₂, less this stack's.", "check_against_measurements": "This method missed its check: for six elements, differences between mean shifts were 0.32 V off, where 0.25 was allowed and predicting no change gives 0.44. That supports a large change's direction, and not its size. The other quantities are unchecked. No measured shift was compared for Ba.", "limits": "There is no silicon channel, gate metal or fixed charge, and the layer was put at the interface by hand. The potentials have no explicit long-range electrostatics. PET-MAD's energies favour large dipoles more than r²SCAN's do, so it probably exaggerates differences between layers. The slab's free faces can set its gap. The melt's height is fixed by an assumed volume for each oxide, which the added thickness mostly repeats.", "note": "This is one small glass. Its step scatters from glass to glass by 0.6 to 1.2 V, depending on the layer, so only the mean of many is a prediction. A state's shares are as the DFT code divides it among the atoms, and another division would give other shares.", "zero_of_the_shifts": "The blank only adds HfO₂ to HfO₂, which should shift nothing, yet its vacuum step lies 0.26 ± 0.05 V from that of the stack with no layer, for an unknown cause. So the zero of these shifts is unsure by about that much, and those from the blank were mostly more negative than the measured ones.", "threshold_shift_of_all_cells_V": {"mean": -1.017, "standard_error": 0.071, "cells": 128, "mean_from_the_stack_with_no_layer": -0.752}, "r2SCAN": {"vacuum_step_hafnia_less_silica_eV": 0.549, "slab_gap_eV": 3.615, "highest_filled_state_shares": {"O": 0.94, "Si": 0.0, "Hf": 0.06, "Ba": 0.0, "La": 0.0}, "lowest_empty_state_shares": {"O": 0.46, "Si": 0.08, "Hf": 0.03, "Ba": 0.02, "La": 0.4}, "threshold_shift_V": -1.003, "largest_force_left_eV_per_angstrom": 0.184, "dopants": {"Ba": {"effective_coordination_number": 5.96, "oxygen_bond_angstrom": 2.721, "share_of_its_oxygens_on_Si": 0.48, "share_of_its_oxygens_on_Hf": 0.57}, "La": {"effective_coordination_number": 4.85, "oxygen_bond_angstrom": 2.409, "share_of_its_oxygens_on_Si": 0.69, "share_of_its_oxygens_on_Hf": 0.38}}, "Si_O_Si_bridges": 41, "oxygens_on_one_Si": 14, "O_O_bonds": 0}, "structure_from_the_learned_potentials": {"cell_angstrom": [10.5, 10.5, 30.0], "elements": "O O Si Si Si O O O Si O O Si O O Si O Si O Si Si O O O O O Si O Si O O O O Si O Si Si O O Si O O O O Si O O O O O O Si O O Si O O O O O O Si O Si O Si Si O O O Si Si O O O O O O O Hf O O Hf O Hf O Hf Hf O Hf O Hf Hf O O Hf O O O Hf O O O O O O Hf O O Hf O O Hf O O Hf O Hf O Hf O Hf Hf Hf O Hf O Hf O O O Hf O O O O O O O O O Hf O O Hf O Ba O Ba O La La O La Ba Ba O O O La O O O", "tags": "111000111001100110111010000111100000001000100111101011110011111010111000221111211121221112211211222122211221112111112111122122111212121122111112111111111111111111", "positions_angstrom": [[6.164, 7.385, 12.546], [10.445, 0.525, 13.447], [1.402, 7.33, 10.923], [5.177, 0.056, 7.007], [10.236, 8.836, 7.393], [8.065, 0.122, 8.706], [3.277, 0.629, 10.577], [0.814, 0.299, 10.504], [10.034, 7.808, 16.139], [1.141, 4.42, 7.786], [4.697, 5.555, 5.826], [0.311, 3.232, 11.247], [9.066, 9.075, 15.833], [2.021, 5.082, 5.422], [1.091, 3.98, 6.22], [1.931, 6.569, 12.235], [5.662, 7.957, 11.094], [6.965, 6.523, 6.97], [10.244, 9.6, 10.507], [4.857, 5.116, 9.577], [1.185, 6.439, 9.569], [5.476, 10.496, 8.57], [8.288, 6.408, 9.521], [4.266, 1.364, 6.608], [8.49, 2.088, 6.977], [3.159, 6.142, 5.952], [2.283, 10.496, 5.636], [6.702, 0.054, 9.642], [10.103, 4.484, 10.501], [1.486, 2.668, 10.231], [5.267, 6.598, 10.199], [9.384, 10.019, 6.597], [2.674, 8.983, 6.15], [4.204, 9.258, 6.727], [2.622, 1.268, 6.62], [8.585, 3.684, 6.633], [8.774, 4.814, 7.814], [2.877, 6.382, 7.539], [1.958, 1.173, 9.783], [6.706, 0.15, 6.4], [2.934, 7.616, 5.268], [1.292, 8.655, 6.981], [6.678, 6.538, 15.006], [8.154, 0.487, 7.128], [1.854, 2.555, 6.042], [9.005, 10.249, 11.335], [3.234, 4.953, 9.589], [4.752, 8.403, 14.699], [5.064, 3.816, 10.517], [9.471, 7.399, 7.2], [3.096, 9.7, 11.385], [7.084, 4.106, 6.042], [7.553, 3.985, 10.637], [9.172, 0.934, 12.546], [4.186, 6.109, 13.856], [8.69, 5.848, 12.174], [10.009, 3.853, 5.787], [5.543, 4.683, 8.19], [7.848, 0.887, 13.393], [0.031, 8.202, 11.323], [8.629, 5.229, 10.682], [5.848, 3.054, 12.643], [5.482, 7.075, 14.098], [2.164, 1.002, 8.18], [6.365, 2.978, 11.136], [2.068, 5.464, 8.602], [6.556, 1.442, 10.517], [4.502, 8.95, 11.559], [2.498, 9.935, 12.861], [8.352, 6.4, 7.832], [6.032, 5.204, 6.716], [10.206, 9.215, 8.973], [9.435, 3.32, 23.087], [1.929, 10.181, 22.469], [7.436, 9.159, 20.977], [7.791, 4.19, 21.209], [8.841, 3.565, 15.497], [5.038, 7.196, 19.135], [3.372, 8.581, 22.917], [3.476, 5.938, 17.307], [2.693, 1.841, 20.755], [9.735, 6.326, 19.274], [10.014, 8.664, 24.732], [5.955, 3.771, 21.863], [1.96, 1.586, 24.393], [3.141, 1.544, 22.731], [9.481, 9.805, 20.27], [5.289, 5.777, 21.794], [9.974, 3.122, 17.105], [4.189, 3.363, 22.883], [8.746, 1.401, 22.883], [4.156, 2.232, 19.042], [2.572, 8.666, 18.542], [6.87, 4.737, 23.628], [5.996, 10.42, 21.881], [0.754, 10.394, 19.411], [9.826, 7.014, 22.846], [7.272, 7.727, 24.658], [5.997, 6.601, 23.707], [4.712, 3.004, 17.21], [9.94, 10.156, 22.592], [1.564, 3.536, 22.594], [2.041, 8.632, 24.547], [6.652, 1.868, 22.263], [2.68, 3.515, 18.639], [0.686, 6.907, 24.307], [1.783, 6.796, 22.608], [9.01, 1.362, 20.875], [6.325, 7.317, 20.673], [2.963, 5.253, 20.803], [1.952, 5.011, 24.616], [8.518, 0.221, 16.986], [5.515, 3.282, 19.986], [0.092, 1.049, 16.624], [2.648, 10.13, 20.142], [8.52, 9.681, 18.576], [8.779, 5.224, 22.848], [0.227, 2.852, 19.131], [1.451, 3.992, 20.309], [6.709, 0.302, 16.402], [3.011, 6.768, 19.229], [3.083, 5.157, 22.908], [0.572, 3.369, 24.288], [8.434, 2.008, 18.055], [8.442, 8.524, 23.253], [9.956, 1.404, 24.575], [1.498, 10.155, 17.363], [10.089, 4.786, 20.813], [10.123, 7.977, 20.268], [7.439, 10.317, 23.251], [3.069, 4.107, 16.693], [9.976, 5.195, 24.628], [1.213, 5.753, 19.024], [5.456, 8.372, 22.47], [7.545, 6.854, 22.29], [3.179, 8.338, 20.929], [4.002, 6.747, 23.969], [4.367, 0.005, 23.155], [3.388, 3.365, 14.705], [7.696, 6.548, 19.535], [8.851, 3.134, 19.842], [3.091, 0.598, 18.271], [4.74, 0.308, 20.263], [0.748, 10.254, 24.181], [2.341, 8.589, 10.452], [4.988, 9.25, 17.169], [6.687, 9.048, 10.387], [6.593, 5.472, 17.463], [1.027, 8.409, 16.407], [9.847, 4.881, 13.962], [1.701, 1.456, 14.406], [8.94, 4.503, 18.279], [3.533, 4.352, 12.65], [6.349, 2.338, 14.958], [8.428, 8.466, 13.344], [9.507, 6.897, 17.329], [2.616, 10.333, 15.7], [9.558, 2.306, 11.721], [2.464, 8.108, 14.338], [1.118, 3.771, 16.116], [1.098, 3.6, 12.646], [10.269, 6.996, 14.724]]}, "structure_after_r2SCAN": {"cell_angstrom": [10.5, 10.5, 30.0], "elements": "O O Si Si Si O O O Si O O Si O O Si O Si O Si Si O O O O O Si O Si O O O O Si O Si Si O O Si O O O O Si O O O O O O Si O O Si O O O O O O Si O Si O Si Si O O O Si Si O O O O O O O Hf O O Hf O Hf O Hf Hf O Hf O Hf Hf O O Hf O O O Hf O O O O O O Hf O O Hf O O Hf O O Hf O Hf O Hf O Hf Hf Hf O Hf O Hf O O O Hf O O O O O O O O O Hf O O Hf O Ba O Ba O La La O La Ba Ba O O O La O O O", "tags": "111000111001100110111010000111100000001000100111101011110011111010111000221111211121221112211211222122211221112111112111122122111212121122111112111111111111111111", "positions_angstrom": [[6.43, 7.242, 12.432], [10.489, 0.367, 13.362], [1.608, 7.325, 10.868], [5.177, 0.056, 7.007], [10.236, 8.836, 7.393], [8.065, 0.122, 8.706], [3.424, 0.575, 10.532], [0.953, 0.232, 10.502], [10.444, 7.222, 15.921], [1.141, 4.42, 7.786], [4.697, 5.555, 5.826], [0.348, 3.2, 11.247], [9.468, 8.514, 15.717], [2.021, 5.082, 5.422], [1.091, 3.98, 6.22], [2.284, 6.579, 12.101], [5.785, 7.865, 11.075], [6.965, 6.523, 6.97], [10.378, 9.551, 10.493], [4.869, 5.069, 9.594], [1.206, 6.431, 9.565], [5.476, 10.496, 8.57], [8.329, 6.421, 9.485], [4.266, 1.364, 6.608], [8.49, 2.088, 6.977], [3.159, 6.142, 5.952], [2.283, 10.496, 5.636], [6.713, 0.03, 9.632], [10.149, 4.346, 10.332], [1.598, 2.611, 10.309], [5.298, 6.553, 10.167], [9.384, 10.019, 6.597], [2.674, 8.983, 6.15], [4.204, 9.258, 6.727], [2.622, 1.268, 6.62], [8.585, 3.684, 6.633], [8.774, 4.814, 7.814], [2.877, 6.382, 7.539], [2.066, 1.14, 9.799], [6.706, 0.15, 6.4], [2.934, 7.616, 5.268], [1.292, 8.655, 6.981], [7.149, 5.888, 14.638], [8.154, 0.487, 7.128], [1.854, 2.555, 6.042], [9.097, 10.159, 11.24], [3.249, 4.892, 9.549], [5.306, 7.906, 14.758], [5.104, 3.774, 10.552], [9.471, 7.399, 7.2], [3.249, 9.622, 11.308], [7.084, 4.106, 6.042], [7.604, 3.932, 10.378], [9.236, 0.808, 12.465], [4.537, 5.802, 13.647], [8.745, 5.743, 11.993], [10.009, 3.853, 5.787], [5.543, 4.683, 8.19], [7.886, 0.606, 13.236], [0.254, 8.183, 11.312], [8.706, 5.143, 10.52], [6.23, 3.089, 12.64], [5.907, 6.634, 13.94], [2.164, 1.002, 8.18], [6.49, 2.97, 11.084], [2.068, 5.464, 8.602], [6.572, 1.412, 10.5], [4.608, 8.807, 11.656], [2.605, 9.813, 12.76], [8.352, 6.4, 7.832], [6.032, 5.204, 6.716], [10.206, 9.215, 8.973], [9.902, 2.612, 22.911], [2.396, 9.472, 22.292], [7.871, 8.47, 20.779], [8.221, 3.534, 21.038], [8.988, 2.913, 15.515], [5.451, 6.463, 19.008], [3.839, 7.872, 22.741], [3.907, 5.264, 17.204], [3.17, 1.093, 20.585], [10.154, 5.682, 19.088], [10.481, 7.956, 24.556], [6.412, 3.064, 21.696], [2.427, 0.877, 24.217], [3.608, 0.836, 22.554], [9.892, 9.136, 20.066], [5.743, 5.063, 21.628], [10.272, 2.515, 16.986], [4.656, 2.654, 22.707], [9.214, 0.693, 22.707], [4.579, 1.535, 18.894], [2.976, 7.996, 18.34], [7.338, 4.028, 23.452], [6.46, 9.717, 21.704], [1.173, 9.723, 19.219], [10.293, 6.306, 22.67], [7.74, 7.019, 24.482], [6.464, 5.892, 23.531], [5.068, 2.358, 17.043], [10.407, 9.447, 22.416], [2.032, 2.828, 22.418], [2.508, 7.924, 24.371], [7.118, 1.16, 22.052], [3.114, 2.828, 18.551], [1.153, 6.198, 24.131], [2.25, 6.088, 22.432], [9.485, 0.663, 20.718], [6.77, 6.61, 20.523], [3.414, 4.576, 20.627], [2.419, 4.303, 24.44], [8.885, -0.348, 16.85], [5.962, 2.611, 19.791], [0.433, 0.425, 16.504], [3.063, 9.441, 19.974], [8.883, 9.044, 18.398], [9.247, 4.516, 22.672], [0.65, 2.215, 18.993], [1.856, 3.359, 20.169], [7.077, -0.3, 16.26], [3.41, 6.118, 19.11], [3.55, 4.449, 22.732], [1.039, 2.66, 24.112], [8.806, 1.366, 18.015], [8.909, 7.815, 23.077], [10.423, 0.695, 24.399], [1.911, 9.539, 17.188], [10.518, 4.158, 20.688], [10.541, 7.317, 20.107], [7.906, 9.609, 23.075], [3.402, 3.475, 16.632], [10.443, 4.486, 24.452], [1.632, 5.072, 18.861], [5.924, 7.664, 22.294], [8.009, 6.157, 22.109], [3.616, 7.645, 20.742], [4.469, 6.039, 23.792], [4.835, -0.704, 22.979], [3.631, 2.908, 14.538], [8.115, 5.897, 19.328], [9.295, 2.445, 19.74], [3.527, -0.082, 18.103], [5.204, -0.43, 20.06], [1.215, 9.545, 24.005], [2.531, 8.56, 10.29], [5.534, 8.576, 17.289], [6.702, 9.014, 10.326], [6.871, 4.564, 17.484], [1.46, 7.845, 16.092], [9.226, 4.561, 13.927], [1.813, 1.118, 14.4], [9.331, 3.873, 18.189], [3.526, 4.124, 12.612], [6.131, 1.492, 14.72], [8.754, 8.264, 13.248], [10.032, 6.307, 17.165], [2.966, 9.931, 15.523], [9.591, 2.236, 11.706], [2.984, 7.874, 14.152], [1.495, 3.013, 16.115], [1.052, 3.643, 12.633], [10.443, 6.422, 14.505]]}, "run_times": ["melt and quench of 2 cells with the learned potential PET-MAD, 64 runs (162 atoms): 1,986 to 5,332 s each on 4 vCPUs (AMD EPYC, Intel Xeon).", "r²SCAN relaxation, 128 runs (162 atoms): 138 to 1,000 s each on 16 vCPUs (AMD EPYC, Intel Xeon).", "HSE06 single point, 4 runs (162 atoms): 457 to 751 s each on 16 vCPUs (AMD EPYC)."]}